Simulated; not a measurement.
{"material": "AlN with In on 25% of the cation sites, with the dopants confined to every second basal plane, stress-free", "series": ["AlN with 12 In on cation sites, in a cell of 48 formula units, stress-free: the dopants' arrangement changes", "AlN with 12 X on cation sites, in a cell of 48 formula units, with the dopants confined to every second basal plane, stress-free: the element X changes", "AlN with n In on cation sites, in a cell of 48 formula units, with the dopants confined to every second basal plane, stress-free: the number n changes"], "method": "Plane-wave PAW DFT in our DFT code, with static nuclei, in a neutral periodic cell of 48 formula units, Al36In12N48. Structures were searched with the learned potential PET-MAD, which also proposed the steps, and relaxed on r²SCAN+rVV10's forces at the k-point (¼, ¼, ¼). Values in r²SCAN, PBEsol and LDA are each relaxed again in that functional, on its own lattice, and HSE06's are single points on the r²SCAN+rVV10 structures. Energies, gaps and charges are taken on four k-points that include Γ, after a search for lower electronic states, which also tries spin in the main method, and in the others if the gap is narrow. A gap is between the last filled and the first empty level there, a defect's included. The smooth cutoff is centred at 570 eV, or 510 eV in HSE06. The cell's size and c/a are free, and it keeps its hexagonal shape. Coordinations are Hoppe's effective ones, with their weighted bond lengths. The dopants' and vacancies' sites aren't searched again in the reversed state, so it can differ in energy. Uniform reversal is a climbing elastic band on which the columns of atoms along c are held in step. The atoms are otherwise free. A barrier is its top over the starting state. That top wasn't tested for a second unstable direction, so a lower way may lie beside it. The polarisation is half the charge that a reversal moves along c, by Berry phases. Those phases, and the images' and the reversed state's energies, are at (¼, ¼, ¼). The steepest slope is the field along c at which the band's own path would run downhill throughout. Nothing is relaxed in a field, so it only estimates the intrinsic coercive field. Real films switch by nuclei and moving walls, at lower fields. The free path holds no atoms, and its barrier depends on the cell's size. It was searched with PET-MAD, on which its way between the saddles rests. The other methods have only the saddle that is highest in the main one.", "known_errors": ["The checks against measurements give mean differences, for r²SCAN+rVV10 unless another method is named. Our marks were set beforehand. A value's is in brackets, and changes between compositions or stresses have to be within 50% of their size, with 80% going the right way.", "The polarisation, against the remanent one of AlScN, AlBN, AlYN, AlGdN, GaScN and ZnMgO films: 7% off on 15 values (mark 10%); the changes are 37% off; 6 of 6 go the right way. This met our marks.", "The steepest slope of a uniform reversal's energy against its polarisation, in stress-free cells, against alloy films' coercive fields: 4.0 times as large on 9 values (mark 50%). This missed our marks. In clamped AlScN it's 6 times. Films switch by nuclei and moving walls.", "That slope's relative changes, against those of coercive fields: the changes are 39% off; 12 of 14 go the right way. This met our marks.", "Barriers have no measured values. Other dopants weren't checked, nor the effects of vacancies.", "VASP's r²SCAN+rVV10 differs by 1% on 6 barriers (of 228 meV per formula unit on average).", "In undoped crystals, on 24 barriers (of 409 meV per formula unit on average), the differences from the RPA are 3% for r²SCAN+rVV10, 4% for r²SCAN, 8% for PBEsol, 4% for LDA and 2% for HSE06.", "The free path is searched twice, the second time harder, and the lower sound one is kept. ", "Our DFT code warns that the Berry phases' mesh is coarse, but 2×2×4 k-points changed 7 polarisations by 0.2% at most.", "Another quasi-random arrangement of the dopants changed 12 uniform barriers by 4% on average, and 19 meV per formula unit at most."], "starting_state": {"r²SCAN+rVV10": {"a_A": 3.205, "c_A": 5.193, "c_over_a": 1.62, "mean_u": 0.3775, "least_and_most_buckling_of_a_column_A": [0.44, 0.76], "volume_per_cation_site_A3": 23.09, "by_element": {"Al": {"coordination": 4.0, "bond_A": 1.912, "bader_charge_e": 2.49}, "In": {"coordination": 4.0, "bond_A": 2.101, "bader_charge_e": 1.55}, "N": {"coordination": 3.8, "bond_A": 1.94, "bader_charge_e": -2.26}}}, "gap_eV": {"r²SCAN+rVV10": 2.52, "HSE06": 3.3}}, "uniform_reversal": {"by the layered hexagonal structure": {"motion": "Each buckled layer flattens, and buckles the other way.", "barrier_meV_per_formula_unit": {"r²SCAN+rVV10": 382.7, "r²SCAN": 391.4, "PBEsol": 346.6, "LDA": 354.2, "HSE06": 381.4}, "polarisation_uC_per_cm2": {"r²SCAN+rVV10": 130.7, "r²SCAN": 130.2, "PBEsol": 130.0, "LDA": 132.3}, "steepest_slope_as_a_field_there_and_back_MV_per_cm": {"r²SCAN+rVV10": [41.9, 41.9], "r²SCAN": [42.8, 42.6], "PBEsol": [37.5, 37.5], "LDA": [38.7, 38.6]}, "reversed_state's_energy_meV_per_formula_unit": {"r²SCAN+rVV10": 0.1, "r²SCAN": 0.1, "PBEsol": 0.1, "LDA": 0.1}, "r²SCAN+rVV10": {"anions'_mean_travel_against_the_cations_A": 1.273, "effective_charge_of_an_anion_over_that_travel_e": -2.96, "images": {"charge_switched_uC_per_cm2": [0.0, 7.3, 17.5, 32.1, 54.3, 86.7, 130.7, 174.7, 207.1, 229.3, 243.9, 254.1, 261.3], "energy_meV_per_formula_unit": [0.0, 23.5, 83.8, 168.1, 266.8, 350.8, 383.2, 350.6, 266.9, 168.3, 83.9, 23.6, 0.1], "largest_force_left_eV_per_A": 0.03}}, "top": {"r²SCAN+rVV10": {"a_A": 3.405, "c_A": 4.412, "c_over_a": 1.296, "mean_u": 0.5, "least_and_most_buckling_of_a_column_A": [0.0, 0.0], "volume_per_cation_site_A3": 22.15, "by_element": {"Al": {"coordination": 4.3, "bond_A": 1.978, "bader_charge_e": 2.51}, "In": {"coordination": 4.6, "bond_A": 2.107, "bader_charge_e": 1.68}, "N": {"coordination": 4.3, "bond_A": 2.003, "bader_charge_e": -2.3}}}, "gap_eV": {"r²SCAN+rVV10": 2.35, "HSE06": 3.1}}}}, "lowest_free_path_found": {"search": "PET-MAD relaxed 10 paths, towards 1 reversed state. The one that was kept, by its r²SCAN+rVV10 top, began as the route by the layered hexagonal structure, taken by single columns. It has 20 high summits in PET-MAD, of which r²SCAN+rVV10 refined 1.", "barrier_meV_per_formula_unit": {"r²SCAN+rVV10": 104.3, "r²SCAN": 99.8, "PBEsol": 99.8, "LDA": 104.7, "HSE06": 99.7}, "r²SCAN+rVV10": {"barrier_eV_per_cell": 5.01, "barrier_over_the_lowest_uniform_one": 0.27, "columns_at_the_top": {"under a fifth of the way": 7, "on their way": 2, "over four fifths of the way": 15}}, "top": {"r²SCAN+rVV10": {"a_A": 3.214, "c_A": 5.271, "c_over_a": 1.64, "mean_u": 0.5397, "least_and_most_buckling_of_a_column_A": [-0.77, 0.76], "volume_per_cation_site_A3": 23.58, "by_element": {"Al": {"coordination": 3.9, "bond_A": 1.909, "bader_charge_e": 2.49}, "In": {"coordination": 3.9, "bond_A": 2.094, "bader_charge_e": 1.56}, "N": {"coordination": 3.7, "bond_A": 1.937, "bader_charge_e": -2.26}}}, "gap_eV": {"r²SCAN+rVV10": 2.36, "HSE06": 3.13}}}, "changes": {"from": "AlN with In on 25% of the cation sites, stress-free", "the barrier to uniform reversal by the layered hexagonal structure, in meV per formula unit": {"r²SCAN+rVV10": 51.4, "r²SCAN": 50.9, "PBEsol": 46.3, "LDA": 48.1, "HSE06": 48.0, "methods_agree_on_the_sign": "yes"}, "the barrier on the lowest free path found, in meV per formula unit": {"r²SCAN+rVV10": 7.1, "r²SCAN": 6.2, "PBEsol": 6.1, "LDA": 6.2, "HSE06": 6.0, "methods_agree_on_the_sign": "yes"}, "the polarisation that reverses by the layered hexagonal structure, in μC/cm²": {"r²SCAN+rVV10": 3.0, "r²SCAN": 2.9, "PBEsol": 2.6, "LDA": 2.7, "methods_agree_on_the_sign": "yes"}}, "r²SCAN+rVV10_structure_at_the_top_by_the_layered_hexagonal_structure": {"cell_A": [[10.214, 0.0, 0.0], [0.0, 11.795, 0.0], [0.0, 0.0, 8.824]], "fractional_positions": {"Al": "0.9964 0.0119 0.9694; 0.1563 0.2447 0.9694; 0.9969 0.1677 0.2288; 0.1583 0.4097 0.2279; 0.9927 0.0073 0.4694; 0.1583 0.2486 0.4694; 0.9969 0.1677 0.7099; 0.1583 0.4097 0.7109; 0.9956 0.6629 0.2285; 0.1589 0.9253 0.2246; 0.9917 0.4949 0.4693; 0.9956 0.6629 0.7103; 0.1589 0.9253 0.7141; 0.3306 0.1760 0.2275; 0.5083 0.4158 0.2270; 0.5059 0.2513 0.4694; 0.3306 0.1760 0.7112; 0.5083 0.4157 0.7118; 0.3318 0.6652 0.2221; 0.5057 0.9197 0.2261; 0.3318 0.6652 0.7166; 0.5058 0.9197 0.7126; 0.8381 0.2495 0.9694; 0.6717 0.1684 0.2337; 0.8309 0.4117 0.2313; 0.6743 0.0041 0.4694; 0.8349 0.2497 0.4694; 0.6717 0.1684 0.7050; 0.8309 0.4116 0.7074; 0.6733 0.4930 0.9693; 0.6740 0.6594 0.2288; 0.8370 0.9188 0.2347; 0.6750 0.4947 0.4694; 0.8341 0.7487 0.4693; 0.6741 0.6594 0.7099; 0.8370 0.9188 0.7041", "In": "0.9909 0.4911 0.9694; 0.1621 0.7595 0.9694; 0.1578 0.7539 0.4694; 0.3314 0.0075 0.9694; 0.5049 0.2508 0.9694; 0.3344 0.0100 0.4694; 0.3296 0.4898 0.9694; 0.5078 0.7432 0.9693; 0.3314 0.4875 0.4694; 0.5096 0.7483 0.4694; 0.6762 0.0048 0.9694; 0.8321 0.7545 0.9694", "N": "0.9956 0.0059 0.2265; 0.1609 0.2467 0.2265; 0.9960 0.1677 0.4693; 0.1455 0.4063 0.4694; 0.9956 0.0059 0.7123; 0.1609 0.2467 0.7122; 0.9959 0.1697 0.9694; 0.1585 0.3974 0.9694; 0.9956 0.4967 0.2338; 0.1633 0.7539 0.2217; 0.9846 0.6557 0.4692; 0.1500 0.9314 0.4694; 0.9956 0.4967 0.7049; 0.1633 0.7538 0.7170; 0.9984 0.6614 0.9695; 0.1487 0.9340 0.9694; 0.3338 0.0046 0.2220; 0.5033 0.2492 0.2339; 0.3318 0.1909 0.4694; 0.5198 0.4103 0.4693; 0.3338 0.0046 0.7167; 0.5034 0.2492 0.7048; 0.3194 0.1826 0.9693; 0.5163 0.4241 0.9694; 0.3313 0.4936 0.2220; 0.5050 0.7483 0.2212; 0.3320 0.6641 0.4694; 0.5160 0.9262 0.4695; 0.3314 0.4936 0.7167; 0.5050 0.7483 0.7175; 0.3295 0.6643 0.9693; 0.5041 0.9183 0.9692; 0.6718 0.0026 0.2353; 0.8351 0.2495 0.2289; 0.6712 0.1681 0.4693; 0.8323 0.4107 0.4694; 0.6719 0.0026 0.7035; 0.8351 0.2494 0.7098; 0.6840 0.1757 0.9694; 0.8181 0.4028 0.9693; 0.6713 0.4968 0.2270; 0.8333 0.7523 0.2358; 0.6850 0.6538 0.4694; 0.8361 0.9173 0.4693; 0.6712 0.4967 0.7116; 0.8334 0.7523 0.7030; 0.6763 0.6465 0.9692; 0.8516 0.9249 0.9694"}}, "run_times": ["one route's r²SCAN+rVV10 relaxations and elastic bands in our DFT code, with starts and steps from PET-MAD (96 atoms): 636 s on 8 vCPUs (Intel Xeon).", "a search for paths with PET-MAD, and its r²SCAN+rVV10 saddles in our DFT code, 2 runs (96 atoms): 2,334 to 6,547 s each on 16 vCPUs (AMD EPYC, Intel Xeon).", "r²SCAN+rVV10 single points in our DFT code, with a search for lower electronic states and Bader charges (96 atoms): 445 s on 8 vCPUs (Intel Xeon).", "the phases, bands and saddle relaxed again in r²SCAN, in our DFT code, with steps from PET-MAD (96 atoms): 359 s on 8 vCPUs (AMD EPYC).", "r²SCAN single points in our DFT code, with a search for lower electronic states (96 atoms): 177 s on 8 vCPUs (Intel Xeon).", "the phases, bands and saddle relaxed again in PBEsol, in our DFT code, with steps from PET-MAD (96 atoms): 316 s on 8 vCPUs (Intel Xeon).", "PBEsol single points in our DFT code, with a search for lower electronic states (96 atoms): 50 s on 8 vCPUs (AMD EPYC).", "the phases, bands and saddle relaxed again in LDA, in our DFT code, with steps from PET-MAD (96 atoms): 458 s on 8 vCPUs (Intel Xeon).", "LDA single points in our DFT code, with a search for lower electronic states (96 atoms): 130 s on 8 vCPUs (Intel Xeon).", "HSE06 single points in our DFT code, with a search for lower electronic states (96 atoms): 1,054 s on 16 vCPUs (Intel Xeon).", "r²SCAN+rVV10 single points in our DFT code, with a search for lower electronic states and Berry phases (96 atoms): 397 s on 8 vCPUs (Intel Xeon).", "r²SCAN single points in our DFT code, with a search for lower electronic states and Berry phases (96 atoms): 139 s on 8 vCPUs (AMD EPYC).", "PBEsol single points in our DFT code, with a search for lower electronic states and Berry phases (96 atoms): 211 s on 8 vCPUs (Intel Xeon).", "LDA single points in our DFT code, with a search for lower electronic states and Berry phases (96 atoms): 104 s on 8 vCPUs (Intel Xeon)."]}